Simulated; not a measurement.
{"formula": "Na5InS4", "space_group": "P2_1/m", "property": "lattice thermal conductivity", "of": {"temperature_K": 600}, "method": {"name": "the phonons' Boltzmann equation with three-phonon, four-phonon and isotope scattering, and wave-like tunnelling between branches, on forces from r²SCAN", "program": "The DFT code, phono3py 4.13 and FourPhonon 1.3, with our own scripts for the force constants", "known_error": "In our tests near 300 K, some in PBEsol, crystals that were too anharmonic for this method or had imaginary modes came out at 0.3 to 4 times the measured value."}, "notes": ["The crystal is taken as perfectly ordered, and any mixing of its elements on one kind of site, as in a solid solution, would usually lower the conductivity, and greatly if their masses differ widely.", "An element's sites are numbered in the order in which the structure lists them.", "Wavevectors q are in the reciprocal axes of the conventional cell.", "The remaining notes are on the crystal's structure and ground state.", "The gap in r²SCAN is typically 20 to 30% too narrow, by our tests."], "caution": "Some of these results are doubtful; see the notes after them.", "structure": {"cell": {"a": 6.77, "b": 8.768, "c": 7.821, "beta": 91.11}, "sites": [["Na", "2a", 0, 0, 0], ["Na", "2e", 0.0261, 0.25, 0.4726], ["Na", "2e", 0.331, 0.25, 0.8393], ["Na", "4f", 0.3436, 0.5202, 0.335], ["In", "2e", 0.6391, 0.25, 0.1765], ["S", "2e", 0.2714, 0.25, 0.1788], ["S", "2e", 0.7596, 0.25, 0.8798], ["S", "4f", 0.233, 0.5187, 0.6716]], "relaxed_in": "r²SCAN", "starting_structure": "a calculated one from the Materials Project"}, "values": {"conductivity_W_per_m_K": null}, "ground_state": {"method": "r²SCAN", "program": "dft", "energy_above_hull_meV_per_atom": 0, "magnetic_order": "none"}, "notes_on_the_results": {"notes": ["The conductivity isn't settled, since in displacements as large as thermal motion's at 600 K the cubic forces are 36.5% of the harmonic ones, and we trust force constants of the lattice at rest only up to 30%. The fitted force constants give no imaginary phonon.", "Its phonons' widths are on average 16.0% of their frequencies, counting none as over 100%, where we trust this perturbation theory only up to 8%. Without four-phonon scattering, whose calculated rates are unsure once they are so high, the mean width would be 9.0%. The solution itself came to 0.61 W/(m K), as a mean over directions. That and the figures below may be far off, and count as no values. In our tests, crystals that were too anharmonic mostly came out at 0.4 to 0.9 times their measured conductivities, but CuI at 4 times. The force constants were fitted to the forces in 70 randomly displaced supercells, with Born charges found by perturbation theory with r²SCAN.", "By direction, the solution came to 0.57 W/(m K) along a, 0.65 along b and 0.62 along c.", "The heat capacity is 1.75 MJ/(m³ K). In displacements as large as classical thermal motion's, the cubic forces are 37% of the harmonic ones. The strongest bonds set that figure, which says little of a loosely held atom. Over all the modes, most of which carry little heat, the phonons' widths are on average 16.0% of their frequencies, and would be 9.0% without four-phonon scattering. Four-phonon collisions make 28% of the scattering of those that carry the heat.", "Half of the heat is carried by phonons below 36 cm⁻¹, and nine tenths below 172, in a spectrum that reaches 341. Half is carried by free paths of over 4.0 nm, in modes that hold 0.55% of the heat capacity. Half is carried by phonons that are faster than 2.3 km/s, and half by those that live longer than 1.6 ps. These medians follow whichever modes still carry the heat, so more scattering can raise them.", "By frequency, in steps of 25 cm⁻¹ from zero, the shares of the heat are 29, 39, 11, 3, 3, 3, 2, 2, 2 and 1%, with 5% above 250. By branch, counted from the lowest at each wavevector, the first 6 carry 20, 31, 20, 4, 2 and 1%, and the other 54 together 22%.", "These are the 8 modes with the largest shares of the heat on this mesh of 343 wavevectors, each with its number of equivalent wavevectors, its frequency, speed and lifetime, and their joint share: branch 3 at q = (0, 0, 1/7), ×2, 27 cm⁻¹, 4.5 km/s, 6.3 ps, 4.7%; branch 2 at q = (0, 1/7, 1/7), ×4, 24 cm⁻¹, 2.9 km/s, 6.3 ps, 3.2%; branch 2 at q = (0, 1/7, 0), ×2, 16 cm⁻¹, 2.9 km/s, 12 ps, 3.0%; branch 3 at q = (0, 1/7, 0), ×2, 24 cm⁻¹, 4.3 km/s, 5.2 ps, 3.0%; branch 2 at q = (1/7, 1/7, 0), ×4, 22 cm⁻¹, 3.1 km/s, 4.1 ps, 2.6%; branch 3 at q = (1/7, 0, 0), ×2, 25 cm⁻¹, 3.5 km/s, 4.8 ps, 2.6%; branch 1 at q = (1/7, 0, 0), ×2, 18 cm⁻¹, 2.6 km/s, 6.8 ps, 2.1%; branch 2 at q = (0, 0, 1/7), ×2, 15 cm⁻¹, 2.6 km/s, 7.4 ps, 1.9%. The modes nearest Γ also stand for the longer waves that the mesh misses, so their shares, and those of the lowest frequencies, depend on the mesh. The four-phonon rates are sampled at random, so the lifetime and share of a mode that is scattered mostly that way can be far off.", "It would be 21% higher without four-phonon scattering, the same with one isotope of each element, and the same by relaxation times, which treat every collision as resisting the flow. Tunnelling between modes gives 58% of it, or 0.35 W/(m K), which is left out of the shares of the heat above. Our own correction for the longest sound waves, which phono3py's mesh samples poorly, gives 7% of the conductivity. In grains of 100 nm, whose walls scatter every phonon, it is 0.59 W/(m K), or 97% as much. That includes 0.35 W/(m K) of tunnelling, which was calculated again with the walls' scattering added to the modes' widths. Of the heat in those grains, tunnelling aside, half is carried below 37 cm⁻¹ and nine tenths below 181, and the lowest three branches carry 69%. With tunnelling, the conductivity within such a grain is 0.55 W/(m K) along a, 0.62 along b and 0.59 along c. Tunnelling isn't calculated again for the mean values without four-phonon scattering and with one isotope of each element, but is held at 0.35 W/(m K).", "By the fitted force constants, the lowest optical mode at Γ is 57 cm⁻¹, moving the atoms mostly along b, with 38% of its kinetic energy on In, 34% on S (23% on S3) and 28% on Na (11% on Na4); and the lowest mode of the waves that double the cell, at q = (0, 0, 1/2), is 29 cm⁻¹, moving the atoms mostly along b, with 36% of its kinetic energy on S (20% on S3), 33% on Na (11% on Na4) and 31% on In. Under 40 cm⁻¹ the fit can be off by tens of cm⁻¹, and can hide a weak instability. A mode can be low because its atoms are heavy, so these shares needn't show which atom is held most loosely.", "At 600 K its phonons are strongly damped. Heat then also shifts their frequencies, which is left out, and can change the value by a third or more.", "A separate calculation of its harmonic spectrum, by frozen waves, found no imaginary mode at its own wavevectors."]}, "run_times": {"this_property": ["Drawing of randomly displaced supercells: 2 s on 4 vCPUs (AMD EPYC).", "r²SCAN single point, 74 runs: from 5 s (60 atoms, 4 k-points) to 33 s (100 atoms, 4 k-points) on 16 vCPUs, summing to 19 min.", "r²SCAN DFPT permittivity and Born charges with their ground state (20 atoms, 36 k-points, further k-points of its own for the field's response): 39 s on 16 vCPUs (AMD EPYC).", "phono3py and FourPhonon, phonon Boltzmann transport with three-phonon scattering and randomly sampled four-phonon processes, after a fit of force constants to given forces (20 atoms, 343 three-phonon q-points): 10 min on 16 vCPUs (AMD EPYC).", "Together these used 8.0 vCPU-hours."]}}